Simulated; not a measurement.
{"formula": "TlInF6", "space_group": "P-31c", "property": "spin–orbit splittings at the band edges", "method": {"name": "r²SCAN with spin–orbit coupling", "program": "dft", "known_error": "In our tests on 11 semiconductors with no atom heavier than tellurium, r²SCAN's split-off energies were typically 5% under the measured ones (in Carrier and Wei, arXiv:cond-mat/0403409), while its gaps are usually too narrow, and its spin splittings have had only one test against measurement (Sakano et al., arXiv:1205.3005)."}, "notes": ["The bands, and so the gap, were made self-consistent with spin–orbit coupling, with no atom moved.", "The crystal has an inversion, which with time reversal keeps every level twofold, so no band's spins are split.", "The remaining notes are on the crystal's structure and ground state.", "The gap of a halide in r²SCAN is typically 25 to 35% too narrow, by our tests."], "values": {"r²SCAN_gap_without_the_coupling_eV": 3.44, "r²SCAN_gap_with_the_coupling_eV": 3.42, "valence_top_at": "Γ", "conduction_bottom_at": "Γ", "valence_spin_splitting_meV": 0, "valence_spin_splitting_coefficient_α_eV_Å": 0, "conduction_spin_splitting_meV": 0, "conduction_spin_splitting_coefficient_α_eV_Å": 0}, "structure": {"cell": {"a": 5.223, "c": 10.137}, "sites": [["Tl", "2b", 0, 0, 0], ["In", "2c", "1/3", "2/3", 0.25], ["F", "12i", 0.0184, 0.3414, 0.1281]], "relaxed_in": "r²SCAN", "starting_structure": "a calculated one from the Alexandria database"}, "ground_state": {"method": "r²SCAN", "program": "dft", "energy_above_hull_meV_per_atom": 24, "magnetic_order": "none"}, "notes_on_the_results": {"notes": ["Without the coupling, neither edge is a threefold level that lies clear of the other bands, so no split-off energy is given."]}, "run_times": {"this_property": ["r²SCAN+SOC single point with band energies (16 atoms, 48 k-points, with a search for the band edges over many further k-points): 12 s on 16 vCPUs (Intel Xeon)."]}}